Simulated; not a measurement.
{"property": "capture of carriers at a defect's level", "host": "zinc-blende GaAs", "formula": "GaAs", "space_group": "F-43m", "defect": "Mg on a site of Ga next to an interstitial H", "symbol": "Mg_Ga–H_i", "level": "(-1/-2)", "method": "Every value is calculated by DFT, and not measured, in our plane-wave PAW DFT code. Each is under its method's name: the screened hybrid HSE06; DD-r²SCAN, which is r²SCAN with a share of 1/ε∞ = 0.086 of unscreened exact exchange; the middle-range hybrid HISS; or plain r²SCAN, whose gap is too narrow. The cell has 216 sites, on r²SCAN's lattice, with one mean-value k-point and smooth cutoffs centred on 480 eV (HSE06 and HISS) and 510 eV (DD-r²SCAN and r²SCAN). The defect's runs and the band edges take large frozen cores for As. Each charge's start came from a search of many sites, shapes and spins in r²SCAN and HSE06, on an earlier build. HSE06 relaxed those starts. To find two states that a downhill path joins, one charge's structure is then given the other charge and relaxed. Each method relaxed both states at those spins, and followed each along the line through the minima, with closed shells kept unpolarised. Lower electronic states were searched for at both minima's structures, and not at the other points. The points take a looser SCF tolerance than the default, which moved a test's energy by under 0.2 meV. Where the carrier leaves its orbital on the defect, the difference of the two curves is extended as a straight line. Levels have Kumagai and Oba's correction (Phys. Rev. B 89, 195205), and count from that method's own band edges. The ions beyond the cell are added, as a second vibration that a point charge displaces, to the relaxation energies, Huang–Rhys factors, light, barriers and cross-sections. Cross-sections follow Alkauskas, Yan and Van de Walle (Phys. Rev. B 90, 075202), on each method's anharmonic curves. All take HSE06's electron–phonon coupling with the bands within 26 meV of the edge, uncorrected for the cell's charge, and a point charge's Sommerfeld factor at HSE06's harmonic mean mass. That analysis is by our own code. There is no spin–orbit coupling, dispersion term, vibrational entropy or narrowing of the gap by vibrations.", "lab_check": {"result": "This kind missed most of the marks that were set before it was compared with measurements. Only its levels passed. The figures are HSE06's, mostly for Si, Ge and GaN, and no gate oxide or silicon nitride was checked.", "levels": "Passed in HSE06 and DD-r²SCAN, and missed in the other two. 55 of 57 were found, and missed by 0.13 eV on average (10% of the gap), and by up to 0.67. DD-r²SCAN's missed by 0.13, HISS's by 0.18 and r²SCAN's by 0.28. Differences within a host missed by 0.14 eV, which is 90% of their mean size, though those over 0.2 eV had the right sign in 93% of pairs. The only three in oxides (Ga₂O₃ and ZnO) were all about 0.4 eV too shallow (34 to 71% of their depth). HSE06's gaps of GaN and AlN are 8% too narrow, and the other hybrids' 5 to 16% too wide. Oxides' gaps may be further off.", "relaxation_energies": "Missed. 20 were too large by 0.17 eV on average (53% of the measured mean), as an offset and not a factor, and the other hybrids' were larger still. In GaN about 0.07 eV of that comes from how the measured ones are defined. Changes within a host were good to 28%, and those over 0.1 eV had the right sign in 96% of pairs. Ten phonon energies were 37% too low, largely as they leave out the ions beyond the cell.", "light": "Missed. All 16 energies were too low, by 0.45 eV on average (17%; DD-r²SCAN's missed by 12% and HISS's by 11%) and by up to 1.3 in ZnO, though changes over 0.2 eV within a host all had the right sign. Ten widths in GaN were within 11% on average, but their order was unreliable.", "cross_sections": "Missed badly. 30 of 44 got a value. The 16 that release under three times their relaxation energy were off by a median factor of 10, and by up to 10⁵. The other 14 were off by a median factor of about 6,000, and by up to 10¹⁰ or more, nearly all too low, as were all 7 at attractive centres.", "barriers": "Missed. The cross-sections' own had a value for only 11, which missed by 0.02 eV on average, or as much as their size. Of the 16 classical barriers on the curves, 8 were under 0.1 eV, and the rest were 0.12 to 2.3 eV. So a high barrier or a small cross-section here doesn't show that the real capture is slow."}, "known_error": "A random sample, of 69 levels of 25 defects, was repeated in HSE06 in a cell about twice as large, at one k-point. In gaps over 2 eV the levels moved by 0.3% of the gap on average, the relaxation energies by 1.5% of their mean and the barriers by 5% of theirs. In narrower gaps those were 1.3%, 7% and 27%, the last mostly in a few cases. Cross-sections typically moved under twofold, but at worst by over 10⁵ (in Ge). By the later, fuller set of those repeats, about one in nine distances between the minima, and one in seven Huang–Rhys factors, moved by 10% or more. Searching 26 crossings in all coordinates changed their barriers by about 20% of their mean, and lowered 5 by over 0.1 eV. In a small cell, VASP's HSE06 repeated 172 sums of the two relaxation energies to 0.3% of their mean in the wider gaps, and to 0.5% in the narrower. In one more it ended in another electronic state, and was 55% higher. A barrier that rests on an extended curve is rough. Searching 61 defects again, with three times the random moves, found a lower state at 7 of their 183 stable charges (4%).", "definitions": "Q is the mass-weighted distance along the straight line from the higher charge's minimum (x = 0) to the lower's (x = 1). A charge's relaxation energy is its energy at the other's structure above its own minimum. Its phonon energy is from the cell's curvature along Q about that minimum, and its Huang–Rhys factor counts the phonons in its relaxation. A barrier on the curves is the least classical energy at which the two states meet, with the carrier at its band's edge. Tunnelling or a crossing off the line can make a real activation energy far lower, and a repulsive centre's field adds to it. Marcus's is (released − λ)²/4λ, for the mean relaxation energy λ, where the two are within twofold. A capture is inverted if it releases more than the final charge's relaxation energy. Light's energies are vertical ones, between the level and that band's edge. They're given where they lie in the gap and both charges keep the carrier on the defect, and don't show that it glows. A width is at half height, for a Gaussian. It takes one vibration along the line for all those in the cell, and so is narrower than they would give wherever soft and stiff ones both take part. A cross-section is for direct capture by many phonons alone, into one final structure, and is the coefficient over √(3kT/m), with the density-of-states mass. It leaves out capture through excited or hydrogen-like states, other vibrations, Auger capture and light, so a real one can be far larger. The carrier is taken to be in its band, though many oxides trap holes by themselves. A host's atom between the sites, with an empty site beside it, has sometimes just swung aside by about 1 Å, with its bonds whole. A small v is a vacancy.", "notes_with_values_in_HSE06_unless_they_name_another_method": ["Some of these results are doubtful; see the notes after them."], "band_gap_eV": {"HSE06": 1.35, "DD-r²SCAN": 1.35, "HISS": 1.72, "r²SCAN": 0.96}, "level_above_valence_band_eV": {"HSE06": 0.31, "HISS": 0.45}, "distance_between_the_minima_u½Å": {"HSE06": 2.45, "HISS": 3.68}, "longest_move_of_an_atom_Å": {"HSE06": 0.14, "HISS": 0.29}, "part_of_each_relaxation_energy_from_ions_beyond_the_cell_eV": 0.01, "states": [{"charge": -1, "net_spin_μB": 1, "structure_in_HSE06": "One H lies between the sites, with 1 Ga at 1.65 Å. One Mg lies on a 4-fold site of Ga, with 1 H at 2.11 Å, 4 As at 2.55 to 2.62 Å and 1 Ga at 3.13 Å. Those two atoms are 2.11 Å apart.", "relaxation_is_a_rough_one_from_an_extended_curve_in": "HSE06 and HISS", "relaxation_energy_eV": {"HSE06": 0.08, "HISS": 0.2}, "phonon_energy_meV": {"HSE06": 10, "HISS": 12}, "Huang_Rhys_factor": {"HSE06": 7.2, "HISS": 16.0}}, {"charge": -2, "net_spin_μB": 0, "structure_in_HSE06": "One H lies between the sites, with 1 Ga at 1.68 Å. One Mg lies on a 4-fold site of Ga, with 1 H at 2.12 Å, 4 As at 2.53 to 2.63 Å and 1 Ga at 3.18 Å. Those two atoms are 2.12 Å apart.", "relaxation_energy_eV": {"HSE06": 0.15, "HISS": 0.37}, "phonon_energy_meV": {"HSE06": 14, "HISS": 15}, "Huang_Rhys_factor": {"HSE06": 10.0, "HISS": 23.0}}], "electron_capture": {"reaction": "Mg_Ga–H_i(-1) + e⁻ → Mg_Ga–H_i(-2)", "centre": "repulsive", "energy_released_eV": {"HSE06": 1.04, "HISS": 1.27}, "barrier_rests_on_an_extended_curve_in": "HISS", "barrier_on_the_curves_eV": {"HSE06": 0.6, "HISS": 0.47}, "Marcus's_barrier_eV": {"HSE06": 1.85, "HISS": 0.86}, "emitted_light_eV": {"HSE06": 0.89, "HISS": 0.9}, "its_width_at_0_K_eV": {"HSE06": 0.13, "HISS": 0.19}, "doubts_on_the_cross_section": "In HSE06 the capture releases over three times its relaxation energy, where one vibration gives far too little, and other routes usually take over.", "direct_multiphonon_cross_section_at_300_K_cm²": {"HSE06": "under 1e-24", "HISS": 2.4e-23}, "in_HSE06": {"coupling_eV_per_u½Å": 0.0056, "coupling_taken_at": "Mg_Ga–H_i(-1)", "Sommerfeld_factor_at_300_K": 0.24}}, "hole_capture": {"reaction": "Mg_Ga–H_i(-2) + h⁺ → Mg_Ga–H_i(-1)", "centre": "attractive", "energy_released_eV": {"HSE06": 0.31, "HISS": 0.45}, "barrier_rests_on_an_extended_curve_in": "HSE06 and HISS", "barrier_on_the_curves_eV": {"HSE06": 0.22, "HISS": 0.14}, "Marcus's_barrier_eV": {"HSE06": 0.08, "HISS": 0.03}, "absorbed_light_that_frees_the_carrier_eV": {"HSE06": 0.46, "HISS": 0.82}, "doubts_on_the_cross_section": "In HSE06 the capture releases over three times its relaxation energy, where one vibration gives far too little, and other routes usually take over. An attractive centre often captures much faster through its hydrogen-like states.", "direct_multiphonon_cross_section_at_300_K_cm²": {"HSE06": 5.3e-15, "HISS": 4.1e-14}, "its_range_among_the_hybrids_in_decades": 0.9, "in_HSE06": {"coupling_eV_per_u½Å": 0.033, "coupling_taken_at": "Mg_Ga–H_i(-1)", "Sommerfeld_factor_at_300_K": 8.7, "coefficient_at_300_K_cm³_per_s": 8.1e-08, "cross_section_cm²": {"150 K": 9.3e-16, "450 K": 1.6e-14}, "its_activation_energy_near_300_K_eV": 0.07}}, "agreement_between_methods": {"the_level_lies": {"in the gap's lower half": "HSE06 and HISS"}, "the_lower_barrier_on_the_curves_is": {"the hole's": "HSE06 and HISS"}, "the_electron's_capture_is": {"inverted": "HSE06 and HISS"}, "the_hole's_capture_is": {"inverted": "HSE06 and HISS"}, "range_of_λ_among_the_hybrids_as_percent_of_its_mean": 84}, "atoms_in_HSE06": {"orbital_that_takes_the_carrier": "By Löwdin's projections at x = 0.5 and one k-point, which can make like atoms differ, it has 22% on As8 (mostly p) and 12% on As3 (mostly p), and 33% on the half of the atoms that is furthest from the defect.", "bonds_and_near_distances_that_change_most_Å_from_-1_to_-2": ["Ga1–As8 3.108 → 2.946", "As3–Mg1 2.593 → 2.531", "Ga1–Mg1 3.132 → 3.175", "Ga5–As8 2.462 → 2.429", "Ga1–H1 1.647 → 1.678", "Ga4–As9 2.453 → 2.473"], "columns": "atom | place at x = 0, in Å from the defect's middle | move to x = 1, in Å | moments at x = 0 and 1, in μB | Bader charges likewise", "nearest_atoms": ["Mg1 | -0.62 0.60 -0.60 | 0.04 0.03 -0.03 | 0.02 0.00 | 1.58 1.59", "H1 | 0.62 -0.60 0.60 | -0.02 -0.01 0.01 | 0.01 0.00 | -0.54 -0.56", "Ga1 | -0.24 -1.60 1.60 | -0.08 -0.01 0.01 | 0.02 0.00 | 0.88 0.91", "As1 | 0.79 2.27 0.71 | 0.01 0.02 -0.01 | 0.02 0.00 | -1.02 -1.03", "As2 | 0.79 -0.71 -2.27 | 0.01 0.01 -0.02 | 0.02 0.00 | -1.02 -1.03", "As3 | -2.36 -0.75 0.75 | 0.03 0.10 -0.10 | 0.14 0.00 | -1.03 -1.08", "Ga2 | 2.19 0.84 2.10 | -0.02 -0.01 -0.01 | 0.00 0.00 | 0.83 0.83", "Ga3 | 2.19 -2.10 -0.84 | -0.02 0.01 0.01 | 0.00 0.00 | 0.83 0.83", "As4 | -2.06 2.15 -2.15 | 0.01 0.01 -0.01 | 0.01 0.00 | -1.00 -0.99", "As5 | 3.55 -0.64 0.64 | 0.00 0.01 -0.01 | 0.00 0.00 | -0.80 -0.81", "As6 | 0.80 -0.58 3.55 | -0.01 0.00 -0.02 | 0.01 0.00 | -0.81 -0.81", "As7 | 0.80 -3.55 0.58 | -0.01 0.02 0.00 | 0.01 0.00 | -0.81 -0.81", "As8 | -2.06 -3.38 3.38 | 0.10 0.04 -0.04 | 0.29 0.00 | -0.66 -0.74", "Ga4 | -3.49 -4.85 2.05 | 0.04 0.03 0.07 | 0.01 0.00 | 0.80 0.79", "Ga5 | -0.69 -4.83 4.83 | -0.06 0.00 0.00 | 0.03 0.00 | 0.79 0.79", "As9 | -4.98 -3.52 0.63 | 0.03 -0.01 0.02 | 0.01 0.00 | -0.81 -0.82"]}, "curves_in_HSE06": {"columns": "x | Q in u½Å | the cell's energy in eV above its own minimum, of Mg_Ga–H_i(-1) | of Mg_Ga–H_i(-2). Brackets mark a point that the curve leaves out, as one charge's electrons are changing their state there or before it, and a dash one that wasn't obtained.", "points": ["-5.28 | -12.91 | 2.600 | –", "-3.95 | -9.66 | 1.407 | (2.783)", "-2.69 | -6.59 | 0.623 | 1.642", "-1.47 | -3.60 | 0.171 | 0.772", "0.00 | 0.00 | 0.000 | 0.134", "0.25 | 0.61 | 0.004 | 0.076", "0.50 | 1.22 | 0.016 | 0.034", "0.75 | 1.84 | 0.035 | 0.009", "1.00 | 2.45 | (0.062) | 0.000", "2.01 | 4.92 | (0.279) | 0.147", "3.03 | 7.40 | – | 0.614", "4.02 | 9.83 | – | 1.414", "5.03 | 12.31 | – | 2.611"]}, "host_crystal": {"primitive_cell_Å": ["2.8340 -2.8341 0.0000", "-2.8340 0.0000 -2.8340", "2.8340 2.8341 0.0000"], "supercell_matrix": [[3, 6, 3], [3, 0, 3], [3, 0, -3]], "nearest_image_Å": 17, "means_over_directions_in_r²SCAN": {"optical_permittivity": 11.67, "static_permittivity": 13.6, "mean_longitudinal_optical_phonon_meV": 36}, "masses_of_one_band_and_valley_in_HSE06": {"electron": {"density_of_states": 0.061, "harmonic_mean": 0.061}, "hole": {"density_of_states": 0.58, "harmonic_mean": 0.13}}}, "notes_on_the_results": {"notes_with_values_in_HSE06_unless_they_name_another_method": ["This Mg_Ga–H_i(-1) lies 0.36 eV above the lowest that was found at that charge, and so is metastable. The level between the two charges' lowest states is at 0.67 eV from the valence band's edge.", "Mg_Ga–H_i(-1) is never the lowest charge (a negative U), by at least 0.61 eV: 0 and -2 are equal at 1.29 eV from the valence band's edge.", "In the search for starts this pair at -2 lay above its separated parts at every Fermi level, so there it isn't bound, and would last only while they can't move.", "In HSE06 part of the carrier's orbital lies far from the defect's middle, so its values may depend on the cell's size.", "In DD-r²SCAN and r²SCAN a carrier spread over the cell on relaxing, so there are no values.", "In this host bonds that should be equal can come out slightly unequal. "]}, "run_times": ["HSE06 relaxation and search for lower electronic states in our DFT code, 4 runs (217 atoms): 44 to 64 s each on one H100.", "HSE06 in our DFT code: both charges' relaxations, the points of both curves, and the searches for lower electronic states (217 atoms): 427 s on one H100.", "HSE06 relaxation of the perfect supercell, and band edges in the primitive cell, in our DFT code (216 atoms): 14 s on one H200.", "HSE06 electron–phonon couplings with the band edges in our DFT code (217 atoms): 452 s on one H100.", "DD-r²SCAN in our DFT code: both charges' relaxations, the points of both curves, and the searches for lower electronic states (217 atoms): 498 s on one H100.", "DD-r²SCAN relaxation of the perfect supercell, and band edges in the primitive cell, in our DFT code (216 atoms): 17 s on one H100.", "HISS in our DFT code: both charges' relaxations, the points of both curves, and the searches for lower electronic states (217 atoms): 508 s on one H100.", "HISS relaxation of the perfect supercell, and band edges in the primitive cell, in our DFT code (216 atoms): 37 s on one H100.", "r²SCAN in our DFT code: both charges' relaxations, the points of both curves, and the searches for lower electronic states (217 atoms): 3,392 s on 32 vCPUs (AMD EPYC 9755).", "r²SCAN relaxation of the perfect supercell, and band edges in the primitive cell, in our DFT code (216 atoms): 69 s on 32 vCPUs (AMD EPYC 9755)."]}